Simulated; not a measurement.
{"material": "amorphous Ge₅Se₇₈S₁₇", "family": "selector and phase-change alloys", "design": {"base": "Se", "second": "S", "second_percent": 17, "third": "Ge", "third_percent": 5, "fourth": null, "fourth_percent": 0}, "nominal_atomic_percent": {"Ge": 5.0, "S": 17.0, "Se": 78.0}, "method": "One cell of this glass, which learned potentials quenched from the melt and DFT then relaxed. One cell's values scatter about the glass's. The melts were cooled under a load, which was chosen to bring six trial glasses near their measured densities. So fast a quench leaves more disorder than a real glass has, and the composition may really crystallise or unmix. VASP then calculated the cells in r²SCAN+rVV10 at one k-point, without spin. A cell counts as relaxed if no force is over 0.15 eV/Å. A learned potential proposes how the ions follow a strain or a field, and directions in which it slides are pinned. That can leave one cell's modulus a fifth too high. The moduli are Voigt's averages, an upper bound. Neighbours are counted within 0.4 Å of the sum of their covalent radii but not across four-membered rings, and their means are over the atoms. The mean bond length averages each kind of bond's median. The formation energy is from the elements' crystals and molecules, whose runs had their own cutoff and k-meshes, with no correction. The electrons' responses are plain r²SCAN's. The spectrum is of independent electrons on a finer mesh, with the empty bands raised by HSE06's shift. Tauc's line is fitted where α is 100,000 to 400,000 per cm. The index is at 1550 nm, from that spectrum alone. The index leaves out the defects' absorption, below the Tauc gap or under 0.25 eV in r²SCAN. A nearly gapless cell's index can be a fifth from the others'.", "check_against_measurements": {"summary": "Against measurements on chalcogenide films and glasses, this method's mean error, and its root-mean-square error in a change, were: density 3% low and 4% (32 cases, and 1 with no value); Young's modulus 14% low and 20% (32 cases); index 7% high and 11% (18 cases); dielectric constant κ 4% high and 24% (8 cases, and 2 with no value); Tauc gap 22% low and 29% (27 cases). Over amorphous materials of all sorts, they were 1% high and 2% for 50 bond lengths, and 1% high and 13% for 53 coordination numbers. Between like materials the Tauc gap did no better than predicting no change. There were too few cases to judge dielectric constant κ. No formation energy or thermal conductivity was compared.", "properties": {"density": {"bar": "met", "least_change_taken_as_resolved": "10%"}, "Young's modulus": {"bar": "missed, with an error in a change of 20%, against a bar of 13% and 44% for predicting no change", "least_change_taken_as_resolved": "22%"}, "refractive index": {"bar": "missed, with an error in a change of 11%, against a bar of 3.5% and 22% for predicting no change", "least_change_taken_as_resolved": "13%"}, "mean bond length": {"bar": "missed, with an error in a change of 2.7% among films, against a bar of 2% and 22% for predicting no change", "least_change_taken_as_resolved": "4%"}, "mean coordination number": {"bar": "missed, with an error in a change of 13% (15% among films), against a bar of 10% and 69% for predicting no change", "least_change_taken_as_resolved": "17%"}}, "failed": {"Tauc gap, between like materials": "an error in a change of 29%, against a bar of 9% and 24% for predicting no change"}}, "atoms_in_the_cell": {"Ge": 5, "S": 17, "Se": 78}, "density_g_per_cm3": 3.924, "youngs_modulus_gpa": 12.579, "mean_coordination": 2.1, "mean_bond_length_angstrom": 2.315, "formation_energy_ev_per_atom": 0.043, "bulk_modulus_gpa": 9.872, "shear_modulus_gpa": 4.885, "failures": [], "structure_from_the_learned_potential": {"cubic_cell_side_angstrom": 14.472, "positions_angstrom": {"Ge": [[14.222, 4.899, 10.357], [1.227, 11.858, 8.784], [3.103, 9.971, 11.015], [1.45, 7.42, 10.537], [2.019, 0.694, 8.025]], "S": [[11.593, 1.507, 5.284], [12.788, 4.553, 12.047], [2.79, 2.156, 9.517], [1.503, 11.568, 2.67], [1.87, 10.986, 6.833], [0.307, 13.89, 8.661], [13.459, 9.552, 7.568], [10.412, 11.904, 9.667], [7.994, 3.085, 10.443], [2.772, 12.078, 10.37], [7.714, 0.319, 8.88], [10.874, 13.428, 8.406], [8.547, 2.946, 13.951], [9.652, 7.407, 10.887], [3.987, 7.483, 2.788], [1.877, 5.255, 11.021], [1.226, 14.356, 5.052]], "Se": [[9.774, 6.494, 7.369], [1.634, 3.791, 13.944], [11.801, 2.74, 8.514], [7.408, 5.767, 7.108], [13.387, 13.719, 11.59], [5.748, 10.6, 6.081], [11.255, 11.634, 5.461], [5.619, 7.44, 4.274], [13.353, 2.587, 12.773], [10.734, 12.901, 1.97], [7.004, 5.618, 3.711], [4.58, 3.193, 2.162], [4.308, 13.528, 13.513], [9.477, 12.464, 13.136], [7.76, 9.51, 9.103], [6.731, 1.976, 4.957], [10.441, 5.846, 9.489], [2.189, 5.759, 0.46], [11.068, 3.402, 6.4], [13.78, 7.074, 9.586], [14.237, 11.007, 6.103], [6.681, 4.007, 14.415], [8.453, 9.78, 1.203], [7.837, 14.038, 12.584], [12.457, 8.197, 12.847], [4.754, 4.725, 6.066], [9.852, 0.624, 2.287], [6.802, 10.983, 2.293], [2.004, 13.242, 13.89], [6.304, 12.73, 5.219], [0.246, 7.156, 0.657], [6.959, 13.39, 10.479], [8.323, 10.417, 13.422], [8.082, 12.474, 3.726], [1.907, 6.947, 6.204], [3.521, 10.938, 3.209], [4.992, 10.157, 12.398], [1.119, 2.29, 1.343], [3.183, 8.397, 9.253], [10.23, 4.81, 2.663], [6.617, 6.242, 9.247], [12.004, 9.598, 0.177], [11.152, 5.693, 0.716], [12.991, 1.993, 3.722], [0.281, 6.012, 4.766], [1.404, 8.963, 12.338], [3.865, 13.785, 7.329], [11.915, 1.018, 11.569], [11.119, 9.006, 11.078], [4.588, 0.968, 10.239], [5.734, 1.308, 2.887], [12.676, 6.691, 5.556], [6.093, 4.149, 10.182], [10.368, 9.618, 4.594], [7.338, 6.237, 0.371], [12.346, 12.566, 3.605], [6.078, 10.957, 8.375], [14.114, 3.176, 8.713], [13.798, 10.616, 9.507], [12.085, 8.288, 3.798], [4.126, 9.303, 1.555], [13.685, 11.278, 0.083], [13.291, 5.799, 1.886], [9.866, 10.208, 8.312], [4.748, 7.871, 12.97], [9.188, 6.627, 3.774], [8.909, 13.747, 7.393], [1.708, 13.591, 1.725], [1.207, 1.839, 6.094], [11.581, 2.014, 1.694], [5.086, 2.369, 6.516], [12.74, 13.269, 13.888], [2.817, 5.164, 7.398], [2.393, 3.181, 3.062], [3.378, 13.936, 4.982], [4.528, 1.191, 12.585], [9.219, 3.914, 12.084], [6.967, 7.143, 12.719]]}}, "structure_relaxed_by_dft": {"cubic_cell_side_angstrom": 14.408, "positions_angstrom": {"Ge": [[14.074, 4.954, 10.272], [1.222, 11.813, 8.564], [3.061, 10.042, 11.02], [1.358, 7.497, 10.577], [1.897, 0.779, 8.052]], "S": [[11.589, 1.423, 5.255], [12.633, 4.398, 11.919], [2.294, 2.077, 9.828], [1.534, 11.82, 2.766], [2.186, 11.03, 6.688], [0.177, 13.78, 8.359], [13.939, 9.122, 7.201], [10.414, 12.051, 9.794], [7.686, 3.322, 9.311], [2.644, 12.117, 10.291], [7.495, 0.353, 10.322], [10.375, 13.732, 8.655], [8.422, 2.651, 12.845], [9.631, 7.325, 10.79], [3.72, 7.865, 2.91], [1.777, 5.312, 10.989], [1.407, 14.397, 5.011]], "Se": [[9.788, 7.022, 7.226], [1.554, 3.95, 13.972], [11.806, 2.635, 8.459], [7.632, 6.1, 6.673], [13.405, 13.491, 11.543], [5.732, 10.709, 6.325], [11.212, 11.599, 5.769], [5.509, 7.575, 4.136], [13.386, 2.476, 12.618], [11.051, 12.749, 2.228], [6.577, 5.659, 3.216], [4.687, 2.717, 1.746], [4.04, 13.538, 13.416], [9.681, 11.49, 13.604], [7.713, 9.616, 9.33], [7.108, 1.967, 4.346], [10.453, 5.976, 9.2], [2.101, 5.92, 0.569], [10.83, 3.19, 6.429], [13.584, 7.184, 9.682], [0.311, 10.476, 5.658], [6.854, 3.789, 13.955], [7.993, 9.288, 1.722], [8.035, 13.181, 13.51], [12.444, 8.097, 12.798], [4.903, 4.682, 5.625], [10.038, 0.492, 2.309], [6.823, 11.23, 2.285], [1.736, 13.38, 13.873], [6.576, 12.742, 5.437], [0.109, 7.253, 0.772], [6.902, 12.952, 11.498], [8.317, 9.581, 13.824], [8.275, 12.214, 3.931], [2.032, 6.639, 6.346], [3.68, 11.362, 3.034], [4.977, 10.167, 12.436], [1.052, 2.527, 1.481], [3.141, 8.407, 9.297], [9.957, 4.616, 2.333], [6.351, 6.573, 8.568], [11.941, 9.401, 0.283], [11.037, 5.649, 0.544], [12.997, 2.109, 3.781], [0.393, 5.772, 4.811], [1.294, 9.12, 12.313], [3.875, 13.948, 7.506], [11.996, 0.883, 11.388], [11.006, 8.982, 11.135], [4.384, 1.391, 10.373], [5.769, 0.884, 2.711], [12.686, 6.291, 5.624], [5.774, 4.371, 9.32], [10.434, 9.563, 4.795], [7.677, 5.978, 14.009], [12.513, 12.53, 4.05], [5.97, 11.018, 8.619], [14.058, 3.427, 8.446], [13.656, 10.505, 8.93], [12.067, 8.09, 4.061], [3.975, 9.566, 1.519], [13.596, 11.104, 0.236], [13.061, 5.834, 1.902], [9.735, 10.412, 8.45], [4.657, 7.893, 13.042], [8.857, 6.292, 3.609], [8.197, 14.113, 8.36], [1.531, 13.807, 1.776], [1.255, 1.944, 6.051], [11.719, 1.906, 1.642], [5.874, 2.552, 6.225], [12.661, 13.074, 13.843], [3.075, 4.796, 7.27], [2.724, 3.16, 2.976], [3.57, 14.121, 5.118], [4.336, 1.367, 12.706], [8.932, 3.844, 11.084], [6.538, 6.829, 12.134]]}}, "run_times": ["melt and quench on a learned NEP in LAMMPS, and an anneal on PET-MAD-S 1.6, 6 runs (100 atoms): 1,018 to 1,081 s each on 4 vCPUs (AMD EPYC).", "r²SCAN+rVV10 relaxation in VASP, 6 runs (100 atoms): 785 to 3,427 s each on 16 vCPUs (AMD EPYC, Intel Xeon).", "r²SCAN response to a field in VASP, 4 runs (100 atoms): 1,822 to 4,208 s each on 16 vCPUs (AMD EPYC).", "r²SCAN+rVV10 force constants in VASP, 4 runs (100 atoms): 643 to 1,033 s each on 16 vCPUs (AMD EPYC).", "r²SCAN+rVV10 elastic constants in VASP, 6 runs (100 atoms): 953 to 1,639 s each on 16 vCPUs (AMD EPYC).", "HSE06 levels in VASP, 4 runs (100 atoms): 178 to 354 s each on 16 vCPUs (AMD EPYC, Intel Xeon).", "r²SCAN optical spectrum in VASP, 4 runs (100 atoms): 814 to 1,018 s each on 16 vCPUs (AMD EPYC)."]}